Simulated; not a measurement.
{"formula": "Tl2CdPuSe4", "space_group": "P2/m", "property": "effective masses", "method": {"name": "r²SCAN+rVV10 without spin–orbit coupling or phonons, as the bare bands' conductivity masses, averaged over each edge's carriers at 300 K", "program": "The DFT code and BoltzTraP2 26.3.1", "known_error": "We have no test on magnets or on bands as narrow as its electrons', whose masses depend strongly on the functional, and whose real carriers often hop as small polarons."}, "notes": ["A carrier's mass is the harmonic mean over directions.", "The distance to the next band is the least at one k-point, among the states within 0.1 eV of the edge.", "The moments are held in their order, which a real crystal may have lost at 300 K. Another order, even of nearly the same energy, can halve or double a heavy mass.", "In reality an actinide's 5f bands are much changed by spin–orbit coupling and by correlation, which are left out, so the figures for any edge that is made of them are only a rough guide.", "The remaining notes are on the crystal's structure and ground state.", "A partly filled 5f shell has several states in r²SCAN, and a calculation can end in one that is up to 0.1 eV per atom above the lowest, with another gap and another ranking of the magnetic orders.", "r²SCAN puts the filled 5f levels of plutonium too high and the empty ones too low, so the real gap may be much wider than r²SCAN's. The ground state leaves out spin–orbit coupling, which may narrow or close its gap.", "r²SCAN+rVV10 can choose the wrong magnetic order, or give one to a crystal that really has none."], "caution": "Some of these results are doubtful; see the notes after them.", "values": {"electron_mass_mₑ": 5.2, "electron_masses_by_direction_mₑ": {"at 11° from a": 3.0, "along b": 7.2, "at 11° from the normal to the ab plane": 10}, "electron_density_of_states_mass_mₑ": 5.7, "effective_density_of_conduction_states_at_300_K_per_cm3": 3.4e+20, "distance_to_the_next_conduction_band_of_its_spin_eV": 0.02, "hole_mass_mₑ": 0.63, "hole_masses_by_direction_mₑ": {"at 20° from the normal to the ab plane": 0.34, "along b": 0.66, "at 20° from a": 3.4}, "hole_density_of_states_mass_mₑ": 1.4, "effective_density_of_valence_states_at_300_K_per_cm3": 4.4e+19, "distance_to_the_next_valence_band_of_its_spin_eV": 0.34}, "structure": {"cell": {"a": 6.979, "b": 4.168, "c": 8.023, "beta": 108}, "sites": [["Tl", "1a", 0, 0, 0], ["Tl", "1e", 0.5, 0.5, 0], ["Cd", "1f", 0, 0.5, 0.5], ["Pu", "1g", 0.5, 0, 0.5], ["Se", "2m", 0.2378, 0, 0.7052], ["Se", "2n", 0.269, 0.5, 0.2887]], "relaxed_in": "r²SCAN+rVV10", "starting_structure": "a calculated one from the Alexandria database"}, "ground_state": {"method": "r²SCAN+rVV10", "program": "dft", "energy_above_hull_meV_per_atom": 31, "magnetic_order": "antiferromagnetic"}, "notes_on_the_results": {"notes": ["HSE06 puts a band edge in another valley, so the masses may differ from these.", "The magnetic cell is twice as large as the crystal's primitive cell. That folds the bands, so the next band can be the same one, brought from another wavevector.", "The remaining notes are on the crystal's structure and ground state.", "The ground state's moments on plutonium are the spins alone, without the orbital moments that spin–orbit coupling brings. The real moments on plutonium, and their order, may be quite different, or they may vanish."]}, "run_times": {"this_property": ["r²SCAN+rVV10 single point with band energies, 7 runs (16 atoms, 96 k-points, spin-polarised): from 85 s (bands at 2 k-points) to 7.5 min (bands at 320 k-points) on 16 vCPUs (Intel Xeon), summing to 30 min.", "BoltzTraP2, band interpolation and Boltzmann transport (16 atoms, 10 bands, 702 irreducible k-points): 32 s on 4 vCPUs (AMD EPYC).", "Together these used 8.1 vCPU-hours."]}}